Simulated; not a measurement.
{"formula": "InVO4", "space_group": "C2/m", "property": "surface energy and band edges", "of": {"face": "(1 1 0)", "termination": "O, with O at 0.23 Å and In at 0.55 Å beneath it as cut"}, "method": {"name": "r²SCAN on a slab, with HSE06 for the band edges that are marked so", "program": "dft", "known_error": "In our tests on ten faces, ionisation energies were on average 0.4 eV off in HSE06 and 0.8 in r²SCAN, and up to 1.1 and 1.7 too low (MgO), and seven faces' affinities 0.3 and 0.4 eV off on average, and up to 0.9 and 1.2; the surface energy is untested."}, "notes": ["The cut breaks 8.3 In–O (2.19 to 2.26 Å) bonds per nm², for the two new faces together.", "The slab is bare and stoichiometric. A learned potential (PET-OMat) chose its cut and starting positions, from which r²SCAN relaxed it, with its middle held. A reconstruction may have been missed.", "The remaining notes are on the crystal's structure and ground state.", "A real form can lie above another if it is made at high pressure or temperature. DFT can also misrank two forms, as r²SCAN puts rutile above anatase, and hcp Co above bcc.", "In our tests on thirteen oxides of pentavalent V, the gap in r²SCAN was from 13% narrower than the measured one to 30% wider, and more often wider."], "values": {"surface_energy_J_per_m2": 0.46, "ionisation_energy_eV": 7.07, "electron_affinity_eV": 3.73, "ionisation_energy_hse06_eV": 7.83, "electron_affinity_hse06_eV": 3.3, "gap_at_face_eV": 3.35, "tensile_surface_stress_averaged_over_directions_N_per_m": 1.9, "outer_atoms_move_out_from_slab_middle_A": {"O": -0.13}}, "structure": {"cell": {"a": 10.305, "b": 9.43, "c": 7.059, "beta": 104.82}, "sites": [["In", "4g", 0, 0.1875, 0], ["In", "4i", 0.2111, 0, 0.3684], ["V", "4h", 0, 0.252, 0.5], ["V", "4i", 0.2732, 0, 0.9051], ["O", "4i", 0.1412, 0, 0.0388], ["O", "4i", 0.2067, 0, 0.6622], ["O", "8j", 0.048, 0.1554, 0.313], ["O", "8j", 0.1324, 0.3498, 0.6078], ["O", "8j", 0.1402, 0.3512, 0.0269]], "relaxed_in": "r²SCAN", "starting_structure": "a calculated one from the Materials Project", "slab": {"atoms": 72, "thickness_A": 20.5, "surface_cell": {"a": 6.98, "b": 7.06, "gamma": 100.9}}}, "ground_state": {"method": "r²SCAN", "program": "dft", "energy_above_hull_meV_per_atom": 24, "magnetic_order": "none"}, "notes_on_the_results": {"notes": ["The remaining notes are on the crystal's structure and ground state.", "The crystal lies 24 meV per atom above another structure of this formula, a measured one (COD 2106117) in space group Cmcm."]}, "run_times": {"this_property": ["The learned potential PET-OMat, first guess at the structure, which DFT may not use (24 atoms): 10 s on 4 vCPUs (AMD EPYC).", "The learned potential PET-OMat, screening and relaxations of candidate slabs, 4 runs: from 2.5 min (at most 128 atoms, 1 face) to 10 min (at most 128 atoms, 12 faces) on 16 vCPUs (AMD EPYC), summing to 25 min.", "r²SCAN relaxation in a fixed cell, 6 runs (cell with vacuum): from 20 s (48 atoms, 9 k-points, 5 steps) to 83 s (120 atoms, 6 k-points, 4 steps) on 16 vCPUs, summing to 3.9 min.", "r²SCAN single point, 8 runs (cell with vacuum): from 13 s (48 atoms, 9 k-points) to 42 s (120 atoms, 6 k-points) on 16 vCPUs (AMD EPYC), summing to 3.1 min.", "r²SCAN single point, 5 runs: from 11 s (24 atoms, 36 k-points) to 43 s (48 atoms, 4 k-points, cell with vacuum) on 4 vCPUs, summing to 1.9 min.", "r²SCAN single point with band energies, 3 runs (cell with vacuum): from 43 s (72 atoms, 9 k-points, bands at 20 k-points) to 87 s (120 atoms, 6 k-points, bands at 17 k-points) on 16 vCPUs (AMD EPYC), summing to 2.9 min.", "r²SCAN single point with band energies, 2 runs (24 atoms, bands at 1 k-point): 9 s (18 k-points) and 15 s (3×3×3 k-mesh) on 4 vCPUs.", "HSE06 single point with band energies (24 atoms, 18 k-points, bands at 3 k-points): 19 s on 16 vCPUs (AMD EPYC).", "HSE06 single point, 3 runs (4 k-points, cell with vacuum): from 9.2 min (48 atoms) to 47 min (72 atoms) on 16 vCPUs (AMD EPYC), summing to 66 min.", "Together these used 27 vCPU-hours.", "These runs were for 3 cuts of its faces together."]}}